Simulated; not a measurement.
{"formula": "Ba6EuCl2F12", "space_group": "P-6", "property": "relaxed structure and formation energy", "method": {"name": "r²SCAN", "program": "dft", "known_error": "On oxides and halides in our tests, it missed measured formation enthalpies by 0.07 eV per atom and volumes by 1% on average. Its competing phases and elements may have used any of our builds. Put on one zero, their energies agreed within 0.13 meV per atom in nine of ten, but about one magnetic run in fifty ended in another state."}, "notes": ["A learned potential took the relaxation's first steps, and DFT finished it. No distortion of lower symmetry was looked for, except any that an order of spins or orbitals brings, so the crystal may be unstable against one.", "The hull is built from a list of measured and predicted phases of these elements, in the same method. Most of those were relaxed by a learned potential and then loosely by DFT, which in a few left the potential's cell as it was.", "A label such as Ba1 counts that element's sites, in the structure's order.", "Our list of phases has no other structure of this formula, so none was compared.", "The relaxed crystal is itself among the listed phases, one from the Materials Project.", "r²SCAN can make the volume of a compound of divalent Eu 5% too small.", "r²SCAN can choose the wrong magnetic order, or give one to a crystal that really has none."], "caution": "Some of these results are doubtful; see the notes after them.", "structure": {"cell": {"a": 10.535, "c": 4.147}, "sites": [["Ba", "3j", 0.4047, 0.1091, 0], ["Ba", "3k", 0.1113, 0.714, 0.5], ["Eu", "1a", 0, 0, 0], ["Cl", "1c", "1/3", "2/3", 0], ["Cl", "1f", "2/3", "1/3", 0.5], ["F", "3j", 0.1183, 0.2625, 0], ["F", "3j", 0.4321, 0.3706, 0], ["F", "3k", 0.0505, 0.4349, 0.5], ["F", "3k", 0.2062, 0.1106, 0.5]], "relaxed_in": "r²SCAN", "before_relaxation": {"source": "a calculated one from the Materials Project", "space_group": "P-6", "cell": {"a": 10.687, "c": 4.216}, "sites": [["Ba", "3j", 0.4067, 0.1088, 0], ["Ba", "3k", 0.1115, 0.715, 0.5], ["Eu", "1a", 0, 0, 0], ["Cl", "1c", "1/3", "2/3", 0], ["Cl", "1f", "2/3", "1/3", 0.5], ["F", "3j", 0.1156, 0.2608, 0], ["F", "3j", 0.4309, 0.3682, 0], ["F", "3k", 0.0512, 0.437, 0.5], ["F", "3k", 0.2084, 0.113, 0.5]]}}, "values": {"formation_energy_eV_per_atom": -4.005, "energy_above_hull_meV_per_atom": 9, "cohesive_energy_eV_per_atom": 5.32, "band_gap_eV": 1.24, "gap_is_direct": false, "least_direct_gap_eV": 1.27, "density_g_per_cm3": 5.31, "volume_Å3_per_atom": 18.98, "magnetic_order": "ferromagnetic", "kind_of_order_is_decided_in_this_method": false, "net_moment_μB_per_formula_unit": 7.0, "dimensions_of_bonding": 3, "is_polar": false, "nearest_neighbours_Å": {"Eu–F": 2.4, "Ba–F": 2.59, "Ba–Cl": 3.31}, "neighbours": {"Ba1": "7 F at 2.59 to 2.95 Å and 2 Cl at 3.31 Å", "Ba2": "7 F (2 at 2.63, 3 at 2.68 and 2 at 2.70 Å) and 2 Cl at 3.34 Å", "Eu": "9 F (3 at 2.40 and 6 at 2.80 Å)", "Cl1": "6 Ba at 3.34 Å", "Cl2": "6 Ba at 3.31 Å", "F1": "1 Eu at 2.40 Å and 3 Ba (1 at 2.59 and 2 at 2.63 Å)", "F2 and F3": "4 Ba at 2.61 to 2.70 Å", "F4": "3 Ba (1 at 2.70 and 2 at 2.95 Å) and 2 Eu at 2.80 Å"}, "shortest_distances_of_other_pairs_Å": {"Ba–Eu": 3.82}, "lowest_mixture_of_other_formulas": [{"formula": "BaF2", "space_group": "Fm-3m", "share_of_atoms": 0.571, "formation_energy_eV_per_atom": -4.183, "structure_is_from": "the Materials Project"}, {"formula": "BaClF", "space_group": "P4/nmm", "share_of_atoms": 0.286, "formation_energy_eV_per_atom": -3.637, "structure_is_from": "the Materials Project"}, {"formula": "EuF2", "space_group": "Fm-3m", "share_of_atoms": 0.143, "formation_energy_eV_per_atom": -4.09, "structure_is_from": "the Materials Project"}], "energy_above_that_mixture_meV_per_atom": 9}, "notes_on_the_results": {"notes": ["The lowest orders that were compared lie within 1 meV per magnetic atom of each other, so in this method the crystal would order only below about 10 K, if at all, unless other pairs of spins couple more strongly.", "Through its 2 Cl and 7 F, Ba1 shares faces with 4 Ba and 1 Eu, edges with 6 Ba, and corners with 4 Ba and 2 Eu. Through its 2 Cl and 7 F, Ba2 shares faces with 4 Ba, edges with 6 Ba and 2 Eu, and corners with 4 Ba. Through its 9 F, Eu shares faces with 3 Ba and 2 Eu, edges with 6 Ba, and corners with 6 Ba.", "The formation energy is relative to bcc Ba, distorted bcc Eu (antiferromagnetic in r²SCAN), Cl₂ molecules and F₂ molecules.", "The magnetic order is undecided, since the lowest states are too close to rank with confidence.", "The band gap is indirect, from H to Γ. Both edges of the gap belong to the majority spin. The least direct gap within one spin lies at Γ. r²SCAN puts europium's filled 4f states too high, so the real gap may be much wider than r²SCAN's."]}, "run_times": {"relaxation_and_ground_state": ["The learned potential PET-OMat, first guess at the structure, which DFT may not use (21 atoms): 9 s on 4 vCPUs (Intel Xeon).", "r²SCAN single point, 4 runs (spin-polarised): from 27 s (21 atoms, 24 k-points, light settings) to 57 s (21 atoms, 54 k-points) on 4 vCPUs (Intel Xeon), summing to 2.6 min.", "r²SCAN single point, 4 runs (spin-polarised): from 15 s (42 atoms, 12 k-points, light settings) to 85 s (42 atoms, 72 k-points) on 16 vCPUs (Intel Xeon), summing to 2.4 min.", "r²SCAN relaxation (21 atoms, 63 k-points, spin-polarised, 5 steps): 27 s on 16 vCPUs (Intel Xeon).", "r²SCAN single point with band energies, 2 runs (21 atoms, 144 k-points, spin-polarised): 38 s (bands at 18 k-points) and 41 s (bands at 37 k-points) on 16 vCPUs (Intel Xeon).", "Together these used 77 vCPU-minutes."]}}